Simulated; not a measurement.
{"formula": "Pd4Pt3Cu", "space_group": "C2/m", "property": "magnetic ground state among collinear orders", "method": {"name": "r²SCAN", "program": "dft", "known_error": "On metals with no moment on V to Ni or in an f shell in our tests, it told rightly whether a magnet has a net moment or is an antiferromagnet in 4 of 7, gave moments to 7 of 18 that have no magnetic order, and made weak magnets' moments several times too large. Its competing phases and elements may have used any of our builds. Put on one zero, their energies agreed within 0.13 meV per atom in nine of ten, but about one magnetic run in fifty ended in another state."}, "notes": ["The moments are spins alone, and a site's is that within a sphere whose radius is about 0.4 of its atom's shortest bond.", "A label such as Pd1 counts that element's sites, in the structure's order.", "The values with spin–orbit coupling rest on a further run, with no atom moved and the spins started along c. All the others leave it out."], "caution": "Some of these results are doubtful; see the notes after them.", "structure": {"cell": {"a": 8.706, "b": 3.88, "c": 7.785, "beta": 116.62}, "sites": [["Pd", "4i", 0.246, 0, 0.8686], ["Pd", "4i", 0.2532, 0, 0.3802], ["Pt", "2a", 0, 0, 0], ["Pt", "4i", 0.4996, 0, 0.7474], ["Cu", "2c", 0, 0, 0.5]], "relaxed_in": "r²SCAN", "starting_structure": "a calculated one from the Alexandria database"}, "values": {"magnetic_order": "ferromagnetic", "kind_of_order_is_decided_in_this_method": false, "net_moment_μB_per_formula_unit": 2.16, "magnetisation_T": 0.21, "site_moments_μB": {"Pd1": 0.27, "Pd2": 0.3, "Pt1": 0.35, "Pt2": 0.35, "Cu": 0.05}, "spin_polarisation_at_fermi_level_percent": -33, "with_spin_orbit": {"sizes_of_spin_moments_μB": {"Pd": 0.0, "Pt": 0.0}, "net_spin_moment_μB_per_formula_unit": 0.0}, "without_it_on_the_same_k_points": {"sizes_of_spin_moments_μB": {"Pd": 0.28, "Pt": 0.34}, "net_spin_moment_μB_per_formula_unit": 2.1}, "list_of_orders": [{"order": "parallel spins", "energy_meV_per_magnetic_atom": 0}, {"order": "no moments", "energy_meV_per_magnetic_atom": 2.5}]}, "ground_state": {"method": "r²SCAN", "program": "dft", "energy_above_hull_meV_per_atom": 29}, "notes_on_the_results": {"notes": ["By their coarse meshes of k-points, the list's energies can be several meV off.", "The polarisation is averaged over about 0.1 eV, and is negative since it favours the minority spin.", "The magnetic order is undecided, since the lowest states are too close to rank with confidence. One of them has no moments, and the values are for another. DFT often gives a metal weak moments that the real one lacks, so this one's may not be real.", "This is the lowest state found from ten collinear starts. The list's distances and energies, per Pd or Pt atom, are from rougher runs with fewer k-points, on the structure relaxed from parallel spins. With the two compared states relaxed and with the full k-points, the best other state lies 2.9 meV per Pd or Pt atom higher.", "Its states at the Fermi level have no value with spin–orbit coupling, since the ground state and the further runs with it and without it don't all have the same net moment, which may or may not be the coupling's doing.", "The moments vanish in a run with spin–orbit coupling, so the magnetic order that is given may exist only without it."]}}